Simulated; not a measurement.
{"formula": "BaSmFe2O5", "space_group": "P4/mmm", "property": "Bader charges", "method": {"name": "r²SCAN+U (U = 2.5 eV on Fe), with Bader's analysis of the density", "program": "our DFT code", "known_error": "In our tests on ten compounds of lanthanides with 4f in the core, our DFT code's charge on the lanthanide was 0.03 to 0.08 e higher than VASP's, and no other element's differed by more."}, "notes": ["A Bader charge is not an oxidation state: in a salt it's usually smaller, and in an alloy it also counts how the atoms share the space.", "Our own script averages the atoms' charges, and gives any maximum of the density on a bond between two like atoms of a non-metal or metalloid to those atoms.", "The remaining notes are on the crystal's structure and ground state.", "Sm is calculated as trivalent, with its 4f electrons held in the core, so their moment and levels are left out. Its PAW file is pslibrary's, regenerated with an added f projector that was set by agreement with VASP.", "Sm's empty 4f level may really lie below the conduction band, and narrow the gap.", "In our tests on oxides, the gap in r²SCAN with a U missed measured ones by 0.5 eV on average, and was about as often too wide as too narrow.", "r²SCAN+U can choose the wrong magnetic order, or give one to a crystal that really has none."], "caution": "The crystal's structure or ground state is in some doubt; see the notes after the results.", "values": {"mean_charges_e": {"Ba": 1.57, "Sm": 2.18, "Fe": 1.59, "O": -1.38}, "mean_basin_volumes_Å3": {"Ba": 21.8, "Sm": 14.5, "Fe": 9.4, "O": 12.6}}, "structure": {"cell": {"a": 3.957, "c": 7.528}, "sites": [["Ba", "1a", 0, 0, 0], ["Sm", "1b", 0, 0, 0.5], ["Fe", "2h", 0.5, 0.5, 0.268], ["O", "1c", 0.5, 0.5, 0], ["O", "4i", 0, 0.5, 0.3057]], "relaxed_in": "r²SCAN+U (U = 2.5 eV on Fe)", "starting_structure": "a calculated one from the Open Quantum Materials Database"}, "ground_state": {"method": "r²SCAN+U", "program": "our DFT code", "energy_above_hull_meV_per_atom": 24, "magnetic_order_without_4f_moments": "antiferromagnetic"}, "notes_on_the_results": {"notes": ["The remaining notes are on the crystal's structure and ground state.", "The crystal's relaxation began in space group Pmmm with 9 atoms in the primitive cell, and ended within 0.03 Å of the higher symmetry of space group P4/mmm.", "Another structure of this formula, one built by analogy with a form of BaDyFe₂O₅, in space group Pmma, lies 16 meV per atom below the crystal.", "The lowest calculated mixture of competing phases rests on the fitted energy of Fe, with which that metal's compounds are usually off by 0.1 eV for each of its atoms, and seldom by over 0.3. Alloys and other metal-rich compounds of Fe are left out in r²SCAN+U, and one of them might lower the mixture."]}, "run_times": {"this_property": ["Our DFT code, r²SCAN+U single point with Bader charges (18 atoms, 400 k-points, spin-polarised): 28 s on 16 vCPUs (AMD EPYC)."]}}